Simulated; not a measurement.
{"formula": "Ge", "space_group": "Fd-3m", "property": "dielectric response", "method": {"name": "r²SCAN perturbation theory, at 0 K", "program": "dft", "known_error": "In our tests against measurements, in r²SCAN, electronic permittivities of main-group and closed-shell compounds were typically 4% too high (65 crystals), and static ones under 20 were 4% off (85, mostly measured at room temperature)."}, "notes": ["The Born charges are zero by symmetry.", "In our tests on crystals that have gaps under 1.5 eV and no Pb or Bi, the electronic permittivity was up to 40% off.", "The indices and the reflectance, at normal incidence, hold well below the gap and above the vibrations, and the polarisability is by Clausius and Mossotti's relation."], "caution": "The crystal's structure or ground state is in some doubt; see the notes after the results.", "values": {"static_permittivity": 17.5, "electronic_permittivity": 17.5, "ionic_permittivity": 0.0, "refractive_index": 4.18, "principal_refractive_indices": [4.183, 4.183, 4.184], "birefringence": 0.0, "reflectance_below_the_gap": 0.377, "electronic_polarisability_Å3_per_formula_unit": 4.61, "static_permittivity_tensor": [[17.5, 0, 0], [0, 17.5, 0], [0, 0, 17.5]], "electronic_permittivity_tensor": [[17.5, 0, 0], [0, 17.5, 0], [0, 0, 17.5]], "born_charges_e": [{"site": "Ge", "mean": 0.0}], "infrared_active_frequencies_cm-1": [], "permittivity_that_each_adds": [], "other_optical_frequencies_cm-1": [297], "highest_polar_longitudinal_frequency_cm-1": null}, "measured": ["The measured highest Raman-active phonon that isn't an LO mode is 300 cm⁻¹, at room temperature, by Raman spectroscopy, on intrinsic Ge (Prucnal et al., Materials, 2020).", "The measured static permittivity is about 16, at room temperature (quoted by Varma et al., Materials, 2026).", "The measured refractive index is 4.003, for light of 9.72 μm, at 300 K (quoted by Durvasula and Murarka, GACIAC HB-84-01, 1984).", "A measured frequency includes anharmonicity, which a harmonic one leaves out, and a mode that the measurement doesn't see can lie higher.", "A static permittivity can change greatly with temperature where a phonon is soft.", "An index that is measured with visible or near-infrared light lies above its long-wavelength limit, and the more so the nearer the light is to the gap.", "Measured: electronic permittivity 15.9.", "Measured: electronic permittivity 16 (diamond, 298 K).", "Measured: electronic permittivity 16 (square of refractive index).", "Measured: refractive index 4 (diamond, 298 K).", "Measured: refractive index 4.1 (infrared).", "Measured: static permittivity 16.3 (diamond, 298 K).", "Measured: static permittivity 15.8 (low frequency).", "Measured: static permittivity 16 (cubic, 298 K)."], "structure": {"origin_choice": 2, "cell": {"a": 5.673}, "sites": [["Ge", "8a", 0.125, 0.125, 0.125]], "relaxed_in": "r²SCAN", "starting_structure": "a measured one from the Crystallography Open Database"}, "ground_state": {"method": "r²SCAN", "program": "dft", "energy_above_hull_meV_per_atom": 0, "magnetic_order": "none"}, "notes_on_the_results": {"notes": ["No vibration is polar, so the static permittivity is the electronic one.", "The listed frequencies are harmonic, at Γ, with each degenerate set given once. Stability away from Γ wasn't calculated.", "The structure's symmetry forbids piezoelectricity.", "The remaining notes are on the crystal's structure and ground state.", "In r²SCAN, a gap as narrow as this crystal's is often half the real one, or less."]}, "run_times": {"this_property": ["r²SCAN DFPT Γ-point phonons, permittivity and Born charges with their ground state (2 atoms, 9×9×9 k-mesh, 12×12×12 k-mesh for the field's response in a reduced basis): 41 s on 4 vCPUs (Intel Xeon)."]}}